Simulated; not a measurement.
{"formula": "LiBrO4·H2O", "space_group": "C2/c", "property": "relaxed structure and formation energy", "method": {"name": "r²SCAN", "program": "dft", "known_error": "On oxides and halides in our tests, it missed measured formation enthalpies by 0.07 eV per atom and volumes by 1% on average. Its competing phases and elements may have used any of our builds. Put on one zero, their energies agreed within 0.13 meV per atom in nine of ten, but about one magnetic run in fifty ended in another state."}, "notes": ["The hull is built from a list of measured and predicted phases of these elements, in the same method. Most of those were relaxed by a learned potential and then loosely by DFT, which in a few left the potential's cell as it was.", "The formation energy leaves out zero-point energy, which matters with so much hydrogen.", "A label such as Li1 counts that element's sites, in the structure's order.", "The formation energy is relative to bcc Li, H₂ molecules, solid Br₂ and O₂ molecules.", "The relaxed crystal is itself among the listed phases, one from the Materials Project.", "The gap in r²SCAN is typically 20 to 30% too narrow, by our tests."], "caution": "Some of these results are doubtful; see the notes after them.", "structure": {"cell": {"a": 14.497, "b": 5.511, "c": 10.567, "beta": 111.68}, "sites": [["Li", "4c", 0.25, 0.25, 0], ["Li", "4e", 0, 0.5739, 0.25], ["H", "8f", 0.096, 0.4417, 1.0119], ["H", "8f", 0.1413, 0.3743, 0.441], ["Br", "8f", 0.1312, 0.058, 0.2123], ["O", "8f", 0.0634, 0.179, 0.6521], ["O", "8f", 0.0645, 0.3008, 0.158], ["O", "8f", 0.1209, 0.4572, 0.9386], ["O", "8f", 0.1715, 0.0557, 0.3779], ["O", "8f", 0.2239, 0.0621, 0.1619]], "relaxed_in": "r²SCAN", "before_relaxation": {"source": "a measured one from the Crystallography Open Database", "space_group": "C2/c", "cell": {"a": 14.639, "b": 5.523, "c": 10.722, "beta": 111.99}, "sites": [["Li", "4c", 0.25, 0.25, 0], ["Li", "4e", 0, 0.5653, 0.25], ["H", "8f", 0.122, 0.466, 0.995], ["H", "8f", 0.144, 0.403, 0.442], ["Br", "8f", 0.1298, 0.0461, 0.2087], ["O", "8f", 0.0628, 0.1893, 0.6517], ["O", "8f", 0.0646, 0.2876, 0.1567], ["O", "8f", 0.122, 0.4658, 0.938], ["O", "8f", 0.173, 0.0447, 0.3711], ["O", "8f", 0.2188, 0.0488, 0.1551]]}}, "values": {"formation_energy_eV_per_atom": -0.595, "energy_above_hull_meV_per_atom": 171, "cohesive_energy_eV_per_atom": 3.02, "band_gap_eV": 4.23, "gap_is_direct": true, "least_direct_gap_eV": 4.23, "density_g_per_cm3": 2.86, "volume_Å3_per_atom": 10.89, "magnetic_order": "none", "dimensions_of_bonding": 3, "is_polar": false, "nearest_neighbours_Å": {"H–O": 0.97, "Br–O": 1.62, "Li–O": 2.08}, "neighbours": {"Li1 and Li2": "6 O at 2.08 to 2.18 Å [LiO₆ octahedron, angles 82 to 100°]", "H1 and H2": "1 O at 0.97 Å, facing 1 O at 1.93 to 1.98 Å (O–H···O 160°)", "Br": "4 O (2 at 1.62 and 2 at 1.63 Å) [BrO₄ tetrahedron]", "O1, O2, O4 and O5": "1 Br at 1.62 to 1.63 Å and 1 Li at 2.12 to 2.18 Å", "O3": "2 H at 0.97 Å (105° apart) and 2 Li at 2.08 and 2.12 Å (Li–O–Li 126°)"}, "shortest_distances_of_other_pairs_Å": {"Li–Li": 3.74}, "lowest_mixture_of_other_formulas": [{"formula": "LiBr·H2O", "space_group": "Cmcm", "share_of_atoms": 0.556, "formation_energy_eV_per_atom": -1.357, "structure_is_from": "the Materials Project"}, {"formula": "O2", "space_group": "C2/m", "share_of_atoms": 0.444, "formation_energy_eV_per_atom": -0.028, "structure_is_from": "the Materials Project"}], "energy_above_that_mixture_meV_per_atom": 171}, "measured": ["The calculation began from the structure of COD 2010363 (Blackburn and Gerkin, Acta Crystallographica C 51, 03, 1995)."], "notes_on_the_results": {"notes": ["DFT reaches this structure both by itself and after a learned potential has taken the relaxation's first steps. No distortion of lower symmetry was looked for, except any that an order of spins or orbitals brings, so the crystal may be unstable against one.", "Through its 6 O, each Li shares corners with 2 Li (Li–O–Li 126°) and 4 Br. Through its 4 O, Br shares corners with 4 Li.", "Learned potentials relaxed some other structures of this formula and put them higher, and DFT didn't calculate them, so one may still be lower.", "No moments survive from a start with parallel spins.", "The band gap is direct, at Γ. The valence bands are as high at a point near k = (0.33, 0, −0.5), to within 0.01 eV. Here k is in the reciprocal axes of the conventional cell."]}, "run_times": {"relaxation_and_ground_state": ["The learned potential PET-MAD, first guess at the structure, which DFT may not use (36 atoms): 13 s on 4 vCPUs (AMD EPYC).", "r²SCAN single point, 3 runs (36 atoms): from 8 s to 11 s (both of those: 30 k-points, spin-polarised) on 16 vCPUs (AMD EPYC), summing to 29 s.", "r²SCAN relaxation, 2 runs (36 atoms): 13 s (30 k-points, 6 steps) and 14 s (20 k-points, 8 steps) on 16 vCPUs (AMD EPYC).", "r²SCAN single point with band energies, 2 runs (36 atoms, 30 k-points): 8 s (bands at 15 k-points) and 16 s (bands at 66 k-points) on 16 vCPUs (AMD EPYC).", "Together these used 22 vCPU-minutes."]}}